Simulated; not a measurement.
{"formula": "CsLuS2", "space_group": "P6_3/mmc", "property": "effective masses", "method": {"name": "r²SCAN+rVV10 without spin–orbit coupling or phonons, as the bare bands' conductivity masses, averaged over each edge's carriers at 300 K", "program": "The DFT code and BoltzTraP2 26.3.1", "known_error": "In our tests against HSE06 with spin–orbit coupling, r²SCAN's mean masses were 8% off for the electrons of 12 semiconductors and 13% off for the holes of nine, which were mostly too light."}, "notes": ["A carrier's mass is the harmonic mean over directions.", "The distance to the next band is the least at one k-point, among the states within 0.1 eV of the edge.", "Spin–orbit coupling splits a degenerate valence top, and can make the holes' density-of-states mass lighter.", "The remaining notes are on the crystal's structure and ground state.", "The gap in r²SCAN+rVV10 is typically 20 to 30% too narrow, by our tests."], "structure": {"cell": {"a": 3.97, "c": 15.961}, "sites": [["Cs", "2c", "1/3", "2/3", 0.25], ["Lu", "2a", 0, 0, 0], ["S", "4f", "1/3", "2/3", 0.5902]], "relaxed_in": "r²SCAN+rVV10", "starting_structure": "a calculated one from the Materials Project"}, "values": {"electron_mass_mₑ": 0.46, "electron_masses_by_direction_mₑ": {"in the ab plane": 0.43, "along c": 0.52}, "electron_density_of_states_mass_mₑ": 1.1, "effective_density_of_conduction_states_at_300_K_per_cm3": 2.8e+19, "conduction_bottom_at": "M", "distance_to_the_next_conduction_band_eV": 0.43, "hole_mass_mₑ": 1.1, "hole_masses_by_direction_mₑ": {"in the ab plane": 0.75, "along c": 11}, "hole_density_of_states_mass_mₑ": 3.5, "effective_density_of_valence_states_at_300_K_per_cm3": 1.6e+20, "valence_top_at": "Γ", "distance_to_the_next_valence_band_eV": 0.0}, "ground_state": {"method": "r²SCAN+rVV10", "program": "dft", "energy_above_hull_meV_per_atom": 0, "magnetic_order": "none"}, "notes_on_the_results": {"notes": ["Two bands meet at the valence top."]}, "run_times": {"this_property": ["r²SCAN+rVV10 single point with band energies, 2 runs (8 atoms, 72 k-points): 8 s (bands at 32 k-points) and 14 s (bands at 77 k-points) on 4 vCPUs (AMD EPYC).", "r²SCAN+rVV10 single point with band energies, 4 runs (8 atoms, 72 k-points): from 9 s (bands at 136 k-points) to 14 s (bands at 320 k-points) on 16 vCPUs (AMD EPYC), summing to 44 s.", "BoltzTraP2, band interpolation and Boltzmann transport (8 atoms, 8 bands, 411 irreducible k-points): 25 s on 4 vCPUs (Intel Xeon).", "Together these used 15 vCPU-minutes."]}}